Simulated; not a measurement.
{"formula": "Sr2CaSe3", "space_group": "P-3m1", "property": "refractive index and optical absorption", "method": {"name": "r²SCAN+rVV10 by independent particles, moved to HSE06's gap, without excitons, local fields, phonons or spin–orbit coupling", "program": "dft", "known_error": "In our tests on 54 crystals with direct gaps over 1.2 eV, it missed the refractive index measured below the gap by 3% on average, while Abbe numbers were about a quarter too high, and absorption near the edge was often only half the measured."}, "notes": ["The onsets share the error of HSE06's gap. In our tests on 150 semiconductors to which it gave 1 to 4 eV, HSE06 missed the measured gap by 0.3 eV on average, and was up to about 1 eV too narrow in ionic ones.", "The remaining notes are on the crystal's structure and ground state.", "The gap in r²SCAN+rVV10 is typically 20 to 30% too narrow, by our tests."], "caution": "Some of these results are doubtful; see the notes after them.", "structure": {"cell": {"a": 4.334, "c": 10.627}, "sites": [["Sr", "2d", "1/3", "2/3", 0.328], ["Ca", "1a", 0, 0, 0], ["Se", "1b", 0, 0, 0.5], ["Se", "2d", "1/3", "2/3", 0.8446]], "relaxed_in": "r²SCAN+rVV10", "starting_structure": "a calculated one from the Open Quantum Materials Database"}, "values": {"refractive_index_at_long_wavelengths": 2.19, "electronic_permittivity": 4.81, "refractive_index_at_589_nm": 2.3, "birefringence_at_long_wavelengths": 0.002, "birefringence_at_589_nm": 0.002, "abbe_number": 15, "onset_of_direct_absorption_at_1_per_μm_eV": 3.77, "onset_above_band_gap_eV": 0.77, "onset_of_direct_absorption_at_10_per_μm_eV": 3.88, "direct_absorption_at_589_nm_per_μm": 0, "efficiency_of_an_ideal_solar_cell_0.5_μm_thick_by_direct_absorption_percent": 0.3}, "ground_state": {"method": "r²SCAN+rVV10", "program": "dft", "energy_above_hull_meV_per_atom": 9, "magnetic_order": "none"}, "notes_on_the_results": {"notes": ["Every transition is moved up by 0.55 eV, which makes the least direct gap 3.77 eV, as in HSE06. The band gap in HSE06 is 3.00 eV, and without phonons nothing is absorbed between the two.", "The transition across r²SCAN+rVV10's least direct gap, at M, is allowed: its Kane energy 2|p|²/m is 4.49 eV, as a mean over polarisations (4.4 across c and 4.6 along c). That is summed over the 2 transitions within about 0.03 eV of the lowest.", "Up to 11 eV, the mean ε₂, smoothed, has a peak of 7.5 at 6.7 eV.", "Sunlight (AM1.5G) offers 1.8 mA/cm² above the band gap of 3.00 eV, of which a film 500 nm thick on a mirror, with no reflection at its front, absorbs 0.1 by direct transitions. With only the radiative loss of a perfect absorber with that gap, a film's efficiency would be 0.3%. With so indirect a gap a real film also absorbs with a phonon's help, as silicon does, and could be far more efficient.", "Spin–orbit coupling, which is left out, narrows the least direct gap by 0.13 eV, and may move the onsets by as much."]}, "run_times": {"this_property": ["HSE06 single point with band energies (6 atoms, 81 k-points, bands at 2 k-points): 23 s on 16 vCPUs (AMD EPYC).", "r²SCAN+rVV10 single point with independent-particle optics, 2 runs (6 atoms, 144 k-points): 17 s (1 k-point for the optics, 29 empty bands) and 3.2 min (47 empty bands) on 4 vCPUs (AMD EPYC).", "Together these used 20 vCPU-minutes."]}}